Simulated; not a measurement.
{"formula": "Nb3Mn8Ru", "space_group": "P3m1", "property": "Bader charges", "method": {"name": "r²SCAN, with Bader's analysis of the density", "program": "our DFT code", "known_error": "In our tests on over 100 crystals, our DFT code's and VASP's mean charges of an element differed by 0.01 e in the median, and by about 0.3 e at most, in perchlorates, where our DFT code's match a calculation with all the electrons."}, "notes": ["Sites are numbered by element in the order of the structure's list, and are given only where an element's atoms differ by 0.05 e or more.", "A Bader charge is not an oxidation state: in a salt it's usually smaller, and in an alloy it also counts how the atoms share the space.", "Our own script averages the atoms' charges, and gives any maximum of the density on a bond between two like atoms of a non-metal or metalloid to those atoms.", "Electrons between the atoms, as in an electride, count as an atom's unless the density has a maximum there.", "The remaining notes are on the crystal's structure and ground state.", "r²SCAN can give a metal moments that are too large, or that the real one lacks, and can choose the wrong order.", "r²SCAN's large moments on Mn made several metals' volumes over 5% too large in our tests."], "caution": "The crystal's structure or ground state is in some doubt; see the notes after the results.", "values": {"mean_charges_e": {"Nb": 0.73, "Mn": -0.16, "Ru": -0.91}, "charges_of_unlike_sites_e": {"Nb1": 0.8, "Nb2": 0.66, "Nb3": 0.74, "Mn1": -0.34, "Mn2": -0.1, "Mn3": -0.18, "Mn4": -0.1}, "mean_basin_volumes_Å3": {"Nb": 15.8, "Mn": 13.1, "Ru": 19.5}}, "structure": {"cell": {"a": 4.994, "c": 7.948}, "sites": [["Nb", "1a", 0, 0, 0], ["Nb", "1a", 0, 0, 0.3614], ["Nb", "1b", "1/3", "2/3", 0.513], ["Mn", "1c", "2/3", "1/3", 0.4348], ["Mn", "1c", "2/3", "1/3", 0.9349], ["Mn", "3d", 0.4939, 0.5061, 0.1831], ["Mn", "3d", 0.8392, 0.1608, 0.688], ["Ru", "1b", "1/3", "2/3", 0.8686]], "relaxed_in": "r²SCAN", "starting_structure": "a calculated one from the Open Quantum Materials Database"}, "ground_state": {"method": "r²SCAN", "program": "our DFT code", "energy_above_hull_meV_per_atom": 49, "magnetic_order": "antiferromagnetic"}, "notes_on_the_results": {"notes": ["The remaining notes are on the crystal's structure and ground state.", "A non-collinear magnetic order, of which none was calculated, is likely to be lower.", "In its magnetic order, a distortion strains the crystal by up to 1.1% and shifts atoms by up to 0.08 Å, which is averaged out in the structure that is given."]}, "run_times": {"this_property": ["Our DFT code, r²SCAN single point with Bader charges (24 atoms, 280 k-points, spin-polarised): 5.2 min on 16 vCPUs (AMD EPYC)."]}}